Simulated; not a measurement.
{"formula": "ZrSeS", "space_group": "Pmn2_1", "property": "effective masses", "method": {"name": "r²SCAN+rVV10 without spin–orbit coupling or phonons, as the bare bands' conductivity masses, averaged over each edge's carriers at 300 K", "program": "The DFT code and BoltzTraP2 26.3.1", "known_error": "In our tests against HSE06 with spin–orbit coupling, r²SCAN's mean masses were 8% off for the electrons of 12 semiconductors and 13% off for the holes of nine, which were mostly too light."}, "notes": ["The layers lie in the ab plane.", "A carrier's mass is the harmonic mean over directions.", "The distance to the next band is the least at one k-point, among the states within 0.1 eV of the edge.", "Coordinates of k are in the reciprocal axes of the conventional cell."], "caution": "The crystal's structure or ground state is in some doubt; see the notes after the results.", "structure": {"cell": {"a": 3.734, "b": 6.461, "c": 12.263}, "sites": [["Zr", "2a", 0, 0.0667, 0], ["Zr", "2a", 0, 0.4242, 0.4977], ["Se", "2a", 0, 0.4033, 0.1284], ["Se", "2a", 0, 0.7612, 0.3689], ["S", "2a", 0, 0.0937, 0.6144], ["S", "2a", 0, 0.7366, 0.8833]], "relaxed_in": "r²SCAN+rVV10", "starting_structure": "a calculated one from the Open Quantum Materials Database"}, "values": {"electron_mass_mₑ": 0.96, "electron_masses_by_direction_mₑ": {"along b": 0.54, "along a": 0.83, "along c": 16}, "electron_mass_within_layers_mₑ": 0.65, "electron_density_of_states_mass_mₑ": 3.0, "effective_density_of_conduction_states_at_300_K_per_cm3": 1.3e+20, "conduction_bottom_at": "near k = (0.47, 0.5, 0)", "distance_to_the_next_conduction_band_eV": 0.0, "hole_mass_mₑ": 0.64, "hole_masses_by_direction_mₑ": {"along c": 0.46, "along a": 0.61, "along b": 1.1}, "hole_mass_within_layers_mₑ": 0.79, "hole_density_of_states_mass_mₑ": 1.4, "effective_density_of_valence_states_at_300_K_per_cm3": 4.2e+19, "valence_top_at": "Γ", "distance_to_the_next_valence_band_eV": 0.0}, "ground_state": {"method": "r²SCAN+rVV10", "program": "dft", "energy_above_hull_meV_per_atom": 5, "magnetic_order": "none"}, "notes_on_the_results": {"notes": ["The remaining notes are on the crystal's structure and ground state.", "At its size, the gap in r²SCAN+rVV10 is typically 20 to 40% too narrow, by our tests, and can be under half the real one."]}, "run_times": {"this_property": ["r²SCAN+rVV10 single point with band energies, 6 runs (12 atoms, 80 k-points): from 14 s (bands at 45 k-points) to 37 s (bands at 320 k-points) on 16 vCPUs (AMD EPYC), summing to 2.4 min.", "r²SCAN+rVV10 single point with band energies (12 atoms, 80 k-points, bands at 1 k-point): 17 s on 4 vCPUs (AMD EPYC).", "BoltzTraP2, band interpolation and Boltzmann transport (12 atoms, 9 bands, 733 irreducible k-points): 19 s on 4 vCPUs (AMD EPYC).", "Together these used 40 vCPU-minutes."]}}